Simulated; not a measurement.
{"material": "amorphous Sc₀.₉Zn₀.₁O₁.₄₅ on GaN", "family": "amorphous insulators on GaN and silicon carbide", "design": {"channel": "GaN", "host": "Sc", "guest": "Zn", "share": 0.1, "nitrogen": 0}, "what": "band alignment of amorphous Sc₀.₉Zn₀.₁O₁.₄₅ on GaN(0001)", "method": "The line-up is the mean of 10 stacks in r²SCAN, and the insulator's edges are the median of 6 vibrating cells in dielectric-dependent PBE0. All were quenched with the learned potential PET-MAD. The channel's edges are HSE06's, with spin–orbit coupling. The code is our DFT code, but for the channel's lattice and spin–orbit shift and the permittivity, which are VASP's. The interfaces are abrupt, with no interlayer. A stack has a gap if r²SCAN gives it over 0.3 eV at its one k-point. The others are averaged in, and the barriers are unsound if they are the majority. The optical permittivity is from r²SCAN in VASP.", "check_against_measurements": {"summary": "Barriers for holes were compared with 18 photoemission values from three groups, mostly of simple oxides on GaN. A change of insulator within one group's values was 0.63 eV off, against 1.03 eV for predicting no change, but among the metal oxides alone it was hardly better than predicting no change. Barriers for electrons failed the same check (1.6 eV off, no better than no change), and oxynitrides, the interface's own dipole and the other properties are unchecked.", "properties": {"barrier for holes": {"bar": "missed, with an error in a change of 0.63 eV, where 0.5 was allowed and predicting no change gives 1.03", "least_change_taken_as_resolved": "0.65 eV"}}, "failed": {"barrier for electrons": "an error in a change of 1.63 eV, against a bar of 0.50 and 1.60 for predicting no change"}}, "known_limit": "Against 12 measured cases on GaN and SiC, ten of this method's conduction edges were within about 0.8 eV, as often high as low. MgO's was about 3 eV too low, and that of an oxide of Al and Ti 1.5 eV too high. So a change in the barrier for electrons between insulators was no better than predicting none.", "caveats": ["By our own rule, a cell is partly crystallised if its cations' strongest Bragg peak is over half a perfect crystal's. Glassy ones have 0.15 to 0.4 of it, and some lie between.", "The hybrid's gaps of these glasses can miss those of real films by about 2 eV either way. Silica's is 9.9 eV against a measured 8.9 (Afanas'ev and Stesmans, 2000), and MgO's barriers on GaN are 2.3 eV for holes and 0.1 for electrons, against a measured 1.2 and 2.8 (Supardan and colleagues, 2019)."], "percent_of_stacks_with_a_gap": 100.0, "channel_gap_ev": 3.154, "values": {"electron_barrier_ev": 1.75, "hole_barrier_ev": 0.863, "insulator_gap_ev": 5.768}, "standard_errors_of_sampling": {"electron_barrier_ev": 0.104, "hole_barrier_ev": 0.11, "insulator_gap_ev": 0.053}, "partly_crystallised_but_counted_with_the_rest": {"stacks": "2 of 10", "cells_of_the_glass": "1 of 6"}, "definitions": "The barrier for holes is the channel's valence edge less the insulator's, and that for electrons is the insulator's conduction edge less the channel's. By our own rule, the glass's valence edge passes over one filled level for every 20 anions, which in oxides usually puts it 0.2 to 0.7 eV under the highest, and with nitrogen can put it further. Its conduction edge passes over up to as many empty levels that are spread over fewer than ten atoms.", "run_times": ["r²SCAN and HSE06 on the channel's crystal in our DFT code (4 atoms): 11 s on 16 vCPUs (Intel Xeon).", "melt, quench and vibrations of the glass with PET-MAD, 6 runs (108 atoms): 1,256 to 1,383 s each on 4 vCPUs (Intel Xeon).", "r²SCAN relaxation of the glass in our DFT code, 6 runs (108 atoms): 131 to 794 s each on 16 vCPUs (AMD EPYC, Intel Xeon).", "levels of the glass in our DFT code, once with HSE06 and twice with dielectric-dependent PBE0, 6 runs (108 atoms): 281 to 437 s each on 16 vCPUs (AMD EPYC, Intel Xeon).", "melt and quench of the insulator on the channel with PET-MAD, 10 runs (292 atoms): 630 to 2,681 s each on 16 vCPUs (AMD EPYC, Intel Xeon).", "r²SCAN relaxation of the stack in our DFT code, 10 runs (382 atoms): 422 to 757 s each on 16 vCPUs (AMD EPYC, Intel Xeon)."]}